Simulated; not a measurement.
{"formula": "BiTa7O19", "space_group": "P-6c2", "property": "lattice thermal conductivity", "of": {"temperature_K": 300}, "method": {"name": "the phonons' Boltzmann equation with three-phonon, four-phonon and isotope scattering, and wave-like tunnelling between branches, on forces from r²SCAN", "program": "The DFT code, and phono3py 4.13, with our own scripts for the force constants, the four-phonon rates and the isotopes' scattering", "known_error": "In our test of r²SCAN near 300 K on 7 crystals with such strongly damped phonons, it was typically a factor of 1.4 from the measured value, and mostly too low. Our first tests had four-phonon rates from the quartic constants alone. With this record's method, on r²SCAN's or r²SCAN+rVV10's forces from the DFT code, 68 crystals' conductivities near 300 K lay a median of 12% above their measured values, and missed them by a factor of 1.3 on average. Most of those have no molecular ion."}, "notes": ["The conductivity is a mean over directions, for the perfect lattice as it is at 0 K, whether or not that survives to this temperature.", "The force constants were fitted to the forces in 26 randomly displaced supercells, with Born charges found by perturbation theory with r²SCAN.", "The strongest bonds set the cubic forces' share, which says little of a loosely held atom.", "The carriers' medians are weighted by the heat that each mode carries, and that of the free path needn't be the product of the other two. These medians follow whichever modes still carry the heat, so more scattering can raise them.", "The carriers' speed along a direction is only its part that way, and the figures that name no direction are of the mean.", "Branches are counted from the lowest at each wavevector.", "The phonons' mesh has 75 wavevectors, and a listed mode's share of the heat is that of all its equivalent wavevectors together. The modes nearest Γ also stand for the longer waves that the mesh misses, so their shares, and those of the lowest frequencies, depend on the mesh. The four-phonon rates are sampled at random, so the lifetime and share of a mode that is scattered mostly that way can be far off.", "Tunnelling between branches is in the conductivity, and is left out of the shares of the heat and of the medians. Tunnelling isn't calculated again for any figure in grains, with one isotope or without four-phonon scattering.", "The grains' walls are taken to scatter every phonon.", "Wavevectors q are in the reciprocal axes of the conventional cell.", "The vibrations are calculated without spin–orbit coupling, which can shift them with such heavy atoms.", "The remaining notes are on the crystal's structure and ground state.", "With spin–orbit coupling a gap in r²SCAN is usually too narrow, so it needn't be nearer the real one than the gap without."], "caution": "Some of these results are doubtful; see the notes after them.", "values": {"conductivity_W_per_m_K": 1.7, "conductivity_by_axis_W_per_m_K": {"a": 1.3, "b": 1.3, "c": 2.7}, "isotopically_pure_conductivity_W_per_m_K": 1.7, "conductivity_in_100_nm_grains_W_per_m_K": 1.6, "lattice_thermal_diffusivity_mm2_per_s": 0.7, "isochoric_heat_capacity_MJ_per_m3_K": 2.51, "heat_carriers": {"median_free_path_nm": null, "median_speed_km_per_s": 2.7, "median_lifetime_ps": null, "percent_of_heat_capacity_that_carries_half_the_heat": null}, "heat_carriers_along_the_best_direction": {"median_speed_km_per_s": 2.8, "median_lifetime_ps": null, "percent_of_heat_capacity_that_carries_half_the_heat": null}, "heat_carriers_along_the_worst_direction": {"median_speed_km_per_s": 1.4, "median_lifetime_ps": null, "percent_of_heat_capacity_that_carries_half_the_heat": null}, "frequency_below_which_heat_is_carried_cm-1": {"50%": 64, "90%": 293}, "percent_of_heat_by_frequency_cm-1": {"0 to 50": 43, "50 to 100": 21, "100 to 150": 17, "150 to 200": 5, "200 to 250": 2, "250 to 300": 2, "300 to 350": 2, "350 to 400": 1, "400 to 450": 2, "450 to 500": 1, "over 500": 4}, "percent_of_heat_by_branch": {"1": 16, "2": 14, "3": 4, "4": 3, "5": 6, "6": 1, "7 to 162": 56}, "modes_that_carry_the_most_heat": [{"branch": 1, "at": "q = (0, 0, 1/3)", "equivalent_wavevectors": 2, "frequency_cm-1": 16, "speed_km_per_s": 2.8, "lifetime_ps": null, "percent_of_heat": null}, {"branch": 2, "at": "q = (0, 0, 1/3)", "equivalent_wavevectors": 2, "frequency_cm-1": 16, "speed_km_per_s": 2.8, "lifetime_ps": null, "percent_of_heat": null}, {"branch": 5, "at": "q = (0, 0, 1/3)", "equivalent_wavevectors": 2, "frequency_cm-1": 36, "speed_km_per_s": 5.9, "lifetime_ps": null, "percent_of_heat": null}, {"branch": 1, "at": "q = (1/5, 0, 1/3)", "equivalent_wavevectors": 12, "frequency_cm-1": 33, "speed_km_per_s": 2.7, "lifetime_ps": null, "percent_of_heat": null}, {"branch": 4, "at": "q = (0, 0, 1/3)", "equivalent_wavevectors": 2, "frequency_cm-1": 31, "speed_km_per_s": 2.4, "lifetime_ps": null, "percent_of_heat": null}, {"branch": 3, "at": "q = (0, 0, 1/3)", "equivalent_wavevectors": 2, "frequency_cm-1": 31, "speed_km_per_s": 2.4, "lifetime_ps": null, "percent_of_heat": null}, {"branch": 2, "at": "q = (1/5, 0, 0)", "equivalent_wavevectors": 6, "frequency_cm-1": 32, "speed_km_per_s": 1.8, "lifetime_ps": null, "percent_of_heat": null}, {"branch": 1, "at": "q = (1/5, 0, 0)", "equivalent_wavevectors": 6, "frequency_cm-1": 30, "speed_km_per_s": 3.0, "lifetime_ps": null, "percent_of_heat": null}], "heat_capacity_weighted_anharmonic_linewidth_percent_of_frequency": 5.6, "cubic_forces_at_classical_thermal_displacements_percent_of_harmonic": 12, "four_phonon_percent_of_heat_carrying_phonons_scattering": 19, "tunnelling_percent_of_conductivity": 46}, "structure": {"cell": {"a": 6.226, "c": 20.055}, "sites": [["Bi", "2a", 0, 0, 0], ["Ta", "2c", "1/3", "2/3", 0], ["Ta", "12l", 0.0266, 0.3341, 0.1564], ["O", "4g", 0, 0, 0.134], ["O", "4h", "1/3", "2/3", 0.1669], ["O", "6k", 0.0437, 0.2922, 0.25], ["O", "12l", 0.0991, 0.3832, 0.0571], ["O", "12l", 0.4209, 0.0875, 0.6537]], "relaxed_in": "r²SCAN", "starting_structure": "a measured one from the Crystallography Open Database"}, "ground_state": {"method": "r²SCAN", "program": "dft", "energy_above_hull_meV_per_atom": 0, "magnetic_order": "none"}, "notes_on_the_results": {"notes": ["The isotopes' scattering is by Tamura's formula, with each atom's density of modes from our own sum over 6,172 wavevectors, in place of phono3py's widths.", "The four-phonon rates are our own sum of the golden rule. Beside the quartic constants, their amplitude has the cubic ones in second order, which cancel much of the quartic term where stiff bonds swing.", "Resonances, which the three-phonon rates already count, are subtracted from the four-phonon ones, and a rate that then falls below zero is set to zero.", "The conductivity may not be converged, since the mesh of phonons has only 75 wavevectors.", "The values along a and b are rough, since in the relaxation-time approximation they change by 29% between a coarser mesh of phonons and this one.", "In a piezoelectric crystal single modes' lifetimes are sensitive to the dynamical quadrupoles, which are left out. So the listed modes have no lifetimes or shares of the heat, and only the speed is given for the carriers.", "The conductivity would be 18% higher without four-phonon scattering, and unchanged in the relaxation-time approximation.", "At 300 K its phonons are strongly damped. Heat then also shifts their frequencies, which is left out, and can change the value by a third or more.", "A separate calculation of its harmonic spectrum, by frozen waves, found no imaginary mode at its own wavevectors.", "The remaining notes are on the crystal's structure and ground state.", "The ground state's band edges weren't searched for again with spin–orbit coupling, so its gap with that may be too wide.", "Without spin–orbit coupling, a wide gap in r²SCAN of an oxide of Bi is typically within about 10% of the measured edge of absorption."]}, "run_times": {"this_property": ["Drawing of randomly displaced supercells: 4 s on 4 vCPUs (AMD EPYC).", "r²SCAN single point, 30 runs: from 27 s (216 atoms, 2 k-points) to 2.3 min (270 atoms, 3 k-points) on 16 vCPUs, summing to 27 min.", "r²SCAN DFPT permittivity and Born charges with their ground state (54 atoms, 32 k-points, 32-point k-mesh for the density and further k-points of its own for the field's response): 81 s on 16 vCPUs (AMD EPYC).", "phono3py and our own script, phonon Boltzmann transport with three-phonon scattering and randomly sampled four-phonon processes, after a fit of force constants to given forces (54 atoms, 75 three-phonon q-points): 32 min on 16 vCPUs (AMD EPYC).", "Together these used 16 vCPU-hours."]}}